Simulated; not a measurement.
{"formula": "Rb3PmAc2Se6", "space_group": "C2/m", "property": "band gap", "method": {"name": "HSE06, without phonons or spin–orbit coupling", "program": "our DFT code", "known_error": "In our tests on six semiconductors with 4f electrons in the core, HSE06's gap was narrower than the measured one, mostly an edge of absorption, by 0.35 eV on average and by up to 0.6."}, "notes": ["Real 4f levels can lie within the gap, and absorb light below it.", "The gap with spin–orbit coupling isn't calculated, since our PAW files with 4f electrons in the core are only scalar-relativistic.", "Spin–orbit coupling, which is left out, may narrow this gap.", "Coordinates of k are in the reciprocal axes of the conventional cell.", "The remaining notes are on the crystal's structure and ground state.", "Pm is calculated as trivalent, with its 4f electrons held in the core, so their moment and levels are left out. Its PAW file is pslibrary's, regenerated with an added f projector that was set by agreement with VASP."], "structure": {"cell": {"a": 7.775, "b": 13.467, "c": 8.324, "beta": 108.17}, "sites": [["Rb", "2a", 0, 0, 0], ["Rb", "4g", 0, 0.3318, 0], ["Pm", "2d", 0, 0.5, 0.5], ["Ac", "4h", 0, 0.1665, 0.5], ["Se", "4i", 0.2491, 0, 0.708], ["Se", "8j", 0.2295, 0.3398, 0.7078]], "relaxed_in": "r²SCAN+rVV10", "starting_structure": "a calculated one from the Alexandria database"}, "values": {"band_gap_eV": 3.08, "gap_type": "indirect", "valence_top_at": "Γ", "conduction_bottom_at": "zone-boundary point k = (0, 1, 0)", "least_direct_gap_eV": 3.3, "least_direct_gap_at": "zone-boundary point k = (0, 1, 0)", "band_gap_with_spin_orbit_eV": null}, "ground_state": {"method": "r²SCAN+rVV10", "program": "our DFT code", "energy_above_hull_meV_per_atom": 6, "band_gap_eV": 2.61, "magnetic_order_without_4f_moments": "none"}, "run_times": {"this_property": ["Our DFT code, HSE06 single point with band energies (12 atoms, 3×3×3 k-mesh, bands at 6 k-points): 4.5 min on 32 vCPUs (Intel Xeon)."]}}